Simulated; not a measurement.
{"formula": "PbTe", "space_group": "Fm-3m", "property": "the elastic constants, and the bulk, shear and Young's moduli", "method": {"name": "small strains, starting from the crystal as relaxed in revTPSS", "program": "VASP 6.6.1", "run_in": "revTPSS", "as_run": ["VASP strained the relaxed crystal, in revTPSS."], "in_general": "The cell is strained slightly along each independent direction, its atoms are relaxed, and the elastic constants are read from the stresses, in the ground state's own method and magnetic order. The moduli are Hill's means for a dense polycrystal at 0 K. They say how a perfect crystal gives at first, and nothing of when it yields or breaks. Our DFT code, VASP or ABINIT gives the forces and stresses, and our own scripts fit the constants to them. Outside our DFT code they also relax the atoms, and they correct VASP's stress for its cutoff."}, "notes": ["VASP strained the relaxed crystal, in revTPSS."], "caution": "Some of these results are doubtful; see the notes after them.", "values": {"bulk_modulus_in_GPa": 41, "shear_modulus_in_GPa": 25, "Young's_modulus_in_GPa": 62}, "structure": {"cell": {"a": 6.5}, "sites": [["Pb", "4a", 0, 0, 0], ["Te", "4b", 0.5, 0.5, 0.5]], "relaxed_in": "revTPSS", "starting_structure": "a measured one from the Crystallography Open Database"}, "notes_on_the_results": {"notes": ["Elastic constants in GPa (atoms relaxed under strains of about 1%): C₁₁ = 118, C₁₂ = 3.1, C₄₄ = 13.2.", "A polycrystal, by Hill's mean: bulk modulus 41.3 GPa, shear modulus 25.0 GPa, Young's modulus 62.4 GPa, Poisson's ratio 0.25. The crystal is so anisotropic that the mean is only a rough guide, since Reuss's and Voigt's bounds put the shear modulus between 19.1 and 30.9 GPa."]}, "run_times": {"this_calculation": ["The learned potential PET-OMat, finite-difference Hessian to precondition DFT's relaxation, 2 runs (2 atoms): 1 s each on 4 vCPUs (AMD EPYC).", "VASP, revTPSS relaxation in a fixed cell for the elastic constants, 2 runs (2 atoms, 7×7×7 k-mesh, 1 step): 34 to 39 s each on 4 vCPUs (Intel Xeon).", "Together these used 5.0 vCPU-minutes."]}}